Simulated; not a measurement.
{"formula": "AgIn2AsSe2", "space_group": "I-4m2", "property": "electric field gradients and quadrupole couplings", "method": {"name": "r²SCAN+rVV10", "program": "dft", "known_error": "In our tests on 74 crystals, 83 quadrupole couplings of various elements lay typically 10% from the measured ones, and within 25% four times in five, though small ones can be far off."}, "notes": ["The gradients are for atoms at rest. Vzz is the tensor's principal value of largest size. A coupling is the size of eQVzz/h, for the isotope's tabulated quadrupole moment Q (Stone, IAEA, INDC(NDS)-0833, 2021).", "Spin–orbit coupling is left out, which can move the gradients at and beside In. In our tests it moved some heavy elements' by next to nothing, and Bi's in Bi₂Se₃ by over half.", "The remaining notes are on the crystal's structure and ground state.", "r²SCAN+rVV10 puts Cu's and Ag's filled d levels too high, so such a compound's gap is typically 0.6 to 1.1 eV too narrow, and can close."], "values": {"sites": {"Ag": {"Vzz_1e21_V_per_m2": -3.0, "asymmetry": 0.0}, "In": {"Vzz_1e21_V_per_m2": -3.99, "asymmetry": 0.54, "isotope": "115In", "quadrupole_coupling_size_MHz": 74.5, "highest_NQR_line_MHz": 12.1}, "As": {"Vzz_1e21_V_per_m2": 0.84, "asymmetry": 0.0, "Vzz_axis": "along c", "isotope": "75As", "quadrupole_coupling_size_MHz": 6.3, "highest_NQR_line_MHz": 3.15}, "Se": {"Vzz_1e21_V_per_m2": -18.0, "asymmetry": 0.7}}}, "structure": {"cell": {"a": 4.247, "c": 18.492}, "sites": [["Ag", "2a", 0, 0, 0], ["In", "4e", 0, 0, 0.3327], ["As", "2c", 0, 0.5, 0.25], ["Se", "4f", 0, 0.5, 0.5841]], "relaxed_in": "r²SCAN+rVV10", "starting_structure": "a calculated one, made by putting other elements into a structure from the Materials Project or the Crystallography Open Database and relaxing it with the learned potential PET-OMat"}, "ground_state": {"method": "r²SCAN+rVV10", "program": "dft", "energy_above_hull_meV_per_atom": 15, "magnetic_order": "none"}, "notes_on_the_results": {"notes": ["By Löwdin's projections, As's p orbital along the axis of Vzz holds 1.25 electrons, and the two across it 1.27 each on average. These counts move charge from anions to cations, so they compare only between sites with like neighbours, and to about 0.03 electron. In our tests an imbalance of under 0.2 electron followed the gradient poorly."]}, "run_times": {"this_property": ["r²SCAN+rVV10 single point with electric field gradients (6 atoms, 2,352 k-points): 16 s on 16 vCPUs (AMD EPYC).", "r²SCAN+rVV10 single point with electric field gradients (6 atoms, 1,125 k-points): 22 s on 4 vCPUs (AMD EPYC).", "r²SCAN+rVV10 single point (6 atoms, 512 k-points): 26 s on 4 vCPUs (AMD EPYC).", "Together these used 7.5 vCPU-minutes."]}}